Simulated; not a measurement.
{"formula": "ZrTi2Sb3", "space_group": "Pmc2_1", "property": "magnetic ground state among collinear orders", "method": {"name": "r²SCAN", "program": "dft", "known_error": "On metals with no moment on V to Ni or in an f shell in our tests, it told rightly whether a magnet has a net moment or is an antiferromagnet in 4 of 7, gave moments to 7 of 18 that have no magnetic order, and made weak magnets' moments several times too large. Its competing phases and elements may have used any of our builds. Put on one zero, their energies agreed within 0.13 meV per atom in nine of ten, but about one magnetic run in fifty ended in another state."}, "notes": ["The moments are spins alone, and a site's is that within a sphere whose radius is about 0.4 of its atom's shortest bond.", "A label such as Ti1 counts that element's sites, in the structure's order.", "The values with spin–orbit coupling rest on a further run, with no atom moved and the spins started along c. All the others leave it out.", "r²SCAN can give a metal moments that are too large, or that the real one lacks, and can choose the wrong order."], "caution": "Some of these results are doubtful; see the notes after them.", "structure": {"cell": {"a": 3.887, "b": 10.575, "c": 6.627}, "sites": [["Zr", "2a", 0, 0.1102, 0], ["Ti", "2a", 0, 0.2229, 0.4816], ["Ti", "2b", 0.5, 0.4635, 0.5004], ["Sb", "2a", 0, 0.3882, 0.7957], ["Sb", "2b", 0.5, 0.0733, 0.6679], ["Sb", "2b", 0.5, 0.2868, 0.1919]], "relaxed_in": "r²SCAN", "starting_structure": "a calculated one from the Alexandria database"}, "values": {"magnetic_order": "ferromagnetic", "kind_of_order_is_decided_in_this_method": false, "net_moment_μB_per_formula_unit": 2.72, "magnetisation_T": 0.23, "site_moments_μB": {"Zr": 0.28, "Ti1": 0.92, "Ti2": 0.83, "Sb1": -0.06, "Sb2": -0.03, "Sb3": -0.06}, "spin_polarisation_at_fermi_level_percent": -16, "with_spin_orbit": {"sizes_of_spin_moments_μB": {"Zr": 0.27, "Ti": 0.88}, "net_spin_moment_μB_per_formula_unit": 2.73}, "without_it_on_the_same_k_points": {"sizes_of_spin_moments_μB": {"Zr": 0.28, "Ti": {"from": 0.83, "to": 0.93}}, "net_spin_moment_μB_per_formula_unit": 2.73}, "list_of_orders": [{"order": "parallel spins", "energy_meV_per_magnetic_atom": 0}, {"order": "spins opposed in none of the Ti1–Ti2 pairs at 3.20 Å, half of the Ti2–Ti2 pairs at 3.40 Å and half of the Ti1–Ti1 pairs at 5.76 Å (0.2 μB on only half of the Zr)", "energy_meV_per_magnetic_atom": 4.8}, {"order": "spins opposed in none of the Ti1–Ti2 pairs at 3.20 Å, all of the Ti2–Ti2 pairs at 3.40 Å and none of the Ti1–Ti1 pairs at 5.76 Å", "energy_meV_per_magnetic_atom": 8.5}]}, "ground_state": {"method": "r²SCAN", "program": "dft", "energy_above_hull_meV_per_atom": 63}, "notes_on_the_results": {"notes": ["By their coarse meshes of k-points, the list's energies can be several meV off.", "The polarisation is averaged over about 0.1 eV, and is negative since it favours the minority spin.", "The magnetic order is undecided, since the lowest states are too close to rank with confidence. One of them has opposed spins and no net moment, and the values are for another.", "This is the lowest state found from 20 collinear starts. The list's distances and energies, per Ti, are from rougher runs with fewer k-points, on the structure relaxed from parallel spins. With the two compared states relaxed and with the full k-points, the best other state lies 2.6 meV per Ti higher. The list leaves out further states, from +16.7 up."]}}